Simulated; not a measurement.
{"formula": "MgTeO3·6H2O", "space_group": "R3", "property": "Bader charges", "method": {"name": "r²SCAN+rVV10, with Bader's analysis of the density", "program": "our DFT code", "known_error": "In our tests on over 100 crystals, our DFT code's and VASP's mean charges of an element differed by 0.01 e in the median, and by about 0.3 e at most, in perchlorates, where our DFT code's match a calculation with all the electrons."}, "notes": ["Sites are numbered by element in the order of the structure's list, and are given only where an element's atoms differ by 0.05 e or more.", "A Bader charge is not an oxidation state: in a salt it's usually smaller, and in an alloy it also counts how the atoms share the space.", "Our own script averages the atoms' charges, and gives any maximum of the density on a bond between two like atoms of a non-metal or metalloid to those atoms.", "The values leave out spin–orbit coupling.", "The remaining notes are on the crystal's structure and ground state.", "In a crystal of molecules, the gap in r²SCAN+rVV10 was typically 35 to 45% narrower than by G₀W₀ in our tests."], "values": {"mean_charges_e": {"Mg": 1.78, "H": 0.64, "Te": 2.31, "O": -1.31}, "charges_of_unlike_sites_e": {"O1": -1.34, "O2": -1.25, "O3": -1.33}, "mean_basin_volumes_Å3": {"Mg": 4.7, "H": 1.6, "Te": 21.6, "O": 17.4}}, "structure": {"cell": {"a": 8.933, "c": 8.767}, "sites": [["Mg", "3a", 0, 0, -0.0015], ["H", "9b", 0.0224, 0.1834, 0.2527], ["H", "9b", 0.0237, 0.4081, 0.7843], ["H", "9b", 0.0307, 0.5541, 0.5062], ["H", "9b", 0.1341, 0.761, 0.4944], ["Te", "3a", 0, 0, 0.5398], ["O", "9b", 0.0078, 0.8131, 0.8669], ["O", "9b", 0.0593, 0.2043, 0.4335], ["O", "9b", 0.1492, 0.476, 0.8088]], "relaxed_in": "r²SCAN+rVV10", "starting_structure": "a calculated one from the Materials Project"}, "ground_state": {"method": "r²SCAN+rVV10", "program": "our DFT code", "energy_above_hull_meV_per_atom": 0, "magnetic_order": "none"}, "run_times": {"this_property": ["Our DFT code, r²SCAN+rVV10 single point with Bader charges (23 atoms, 250 k-points): 10 s on 16 vCPUs (AMD EPYC)."]}}